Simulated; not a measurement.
{"formula": "CrFe3Pt12", "space_group": "P4/mmm", "property": "relaxed structure and formation energy", "method": {"name": "r²SCAN", "program": "our DFT code", "known_error": "On magnetic metals in our tests, it missed measured formation enthalpies by 0.08 eV per atom and volumes by 2% on average. Its competing phases and elements may have used any of our builds. Put on one zero, their energies agreed within 0.13 meV per atom in nine of ten, but about one magnetic run in fifty ended in another state."}, "notes": ["A learned potential took the relaxation's first steps, and DFT finished it. No distortion of lower symmetry was looked for, except any that an order of spins or orbitals brings, so the crystal may be unstable against one.", "The values with spin–orbit coupling rest on a further run, with no atom moved and the spins started along c. All the others leave it out. In our tests on six compounds, our DFT code and VASP differed by 0.01 eV per atom on average in the coupling's effect on the formation energy.", "The hull is built from a list of measured and predicted phases of these elements, in the same method. Most of those were relaxed by a learned potential and then loosely by DFT, which in a few left the potential's cell as it was.", "In our tests the cohesive energies of 22 transition metals missed by 0.4 eV per atom on average, and a compound carries its elements' errors in proportion.", "The states at the Fermi level are averaged over about 0.1 eV.", "A label such as Fe1 counts that element's sites, in the structure's order.", "The formation energy is relative to antiferromagnetic bcc Cr, ferromagnetic bcc Fe and fcc Pt.", "Our list of phases has no other structure of this formula, so none was compared.", "r²SCAN puts the magnetic metals Cr, Fe and Co too low in energy beside many of their compounds, so one that has been made can seem unstable, most of all where that element is among its competing phases. In our tests, the formation energies of CoSb, Co₂P, Zr₂Co, HfCo₂, FeGe, FeSi and Cr₃Si lay about 0.1 to 0.2 eV per atom above measured ones, but those of Pt's alloys with Cr or Fe (CrPt₃, FePt, FePt₃ and Fe₃Pt) lay about as far below.", "r²SCAN can give a metal moments that are too large, or that the real one lacks, and can choose the wrong order."], "structure": {"cell": {"a": 3.896, "c": 15.493}, "sites": [["Cr", "1a", 0, 0, 0], ["Fe", "1b", 0, 0, 0.5], ["Fe", "2g", 0, 0, 0.2505], ["Pt", "1c", 0.5, 0.5, 0], ["Pt", "1d", 0.5, 0.5, 0.5], ["Pt", "2h", 0.5, 0.5, 0.2508], ["Pt", "4i", 0, 0.5, 0.1271], ["Pt", "4i", 0, 0.5, 0.3754]], "relaxed_in": "r²SCAN", "before_relaxation": {"source": "a calculated one from the Alexandria database", "space_group": "P4/mmm", "cell": {"a": 3.924, "c": 15.571}, "sites": [["Cr", "1a", 0, 0, 0], ["Fe", "1b", 0, 0, 0.5], ["Fe", "2g", 0, 0, 0.251], ["Pt", "1c", 0.5, 0.5, 0], ["Pt", "1d", 0.5, 0.5, 0.5], ["Pt", "2h", 0.5, 0.5, 0.2506], ["Pt", "4i", 0, 0.5, 0.1264], ["Pt", "4i", 0, 0.5, 0.3754]]}}, "values": {"formation_energy_eV_per_atom": -0.31, "energy_above_hull_meV_per_atom": 0, "cohesive_energy_eV_per_atom": 5.66, "band_gap_eV": 0.0, "states_at_fermi_level_per_eV_per_atom": 0.87, "unenhanced_sommerfeld_coefficient_mJ_per_K2_per_mol_of_atoms": 2.04, "density_g_per_cm3": 18.08, "volume_Å3_per_atom": 14.7, "magnetic_order": "antiferromagnetic", "kind_of_order_is_decided_in_this_method": true, "net_moment_μB_per_formula_unit": 0.0, "formation_energy_with_spin_orbit_eV_per_atom": -0.291, "band_gap_with_spin_orbit_eV": 0.0, "states_at_fermi_level_with_spin_orbit_per_eV_per_atom": 0.89, "dimensions_of_bonding": 3, "is_polar": false, "nearest_neighbours_Å": {"Fe–Pt": 2.73, "Pt–Pt": 2.73, "Cr–Pt": 2.75}, "neighbours": {"Cr": "12 Pt (4 at 2.75 and 8 at 2.77 Å) [cuboctahedron]", "Fe1 and Fe2": "12 Pt at 2.73 to 2.75 Å [cuboctahedron]", "Pt1": "4 Cr at 2.75 Å and 8 Pt at 2.77 Å [cuboctahedron]", "Pt2, Pt3 and Pt5": "8 Pt at 2.73 to 2.75 Å and 4 Fe at 2.74 to 2.75 Å [cuboctahedron]", "Pt4": "2 Fe at 2.73 Å, 8 Pt (2 at 2.73, 4 at 2.75 and 2 at 2.77 Å) and 2 Cr at 2.77 Å [cuboctahedron]"}, "shortest_distances_of_other_pairs_Å": {"Fe–Fe": 3.87, "Cr–Fe": 3.88, "Cr–Cr": 3.9}, "lowest_mixture_of_other_formulas": [{"formula": "FePt3", "space_group": "Pm-3m", "share_of_atoms": 0.667, "formation_energy_eV_per_atom": -0.297, "structure_is_from": "the Materials Project"}, {"formula": "Cr3FePt12", "space_group": "P4/mmm", "share_of_atoms": 0.333, "formation_energy_eV_per_atom": -0.326, "structure_is_from": "Alexandria"}], "energy_above_that_mixture_meV_per_atom": -4}, "run_times": {"relaxation_and_ground_state": ["The learned potential PET-OMat, first guess at the structure, which DFT may not use (16 atoms): 11 s on 4 vCPUs (AMD EPYC).", "Our DFT code, r²SCAN single point, 2 runs (16 atoms, spin-polarised): 20 s (36 k-points) and 34 s (200 k-points, light settings) on 4 vCPUs (Intel Xeon).", "Our DFT code, r²SCAN single point, 17 runs (spin-polarised): from 10 s (16 atoms, 243 k-points, light settings) to 99 s (16 atoms, 864 k-points) on 16 vCPUs, summing to 7.5 min.", "Our DFT code, r²SCAN relaxation, 2 runs (spin-polarised): 24 s (16 atoms, 196 k-points, 5 steps) and 44 s (32 atoms, 100 k-points, 4 steps) on 16 vCPUs.", "Our DFT code, r²SCAN single point with band energies (32 atoms, 324 k-points, bands at 69 k-points, spin-polarised): 98 s on 16 vCPUs (AMD EPYC).", "Our DFT code, r²SCAN single point with density of states (32 atoms, 36 k-points, 288-point k-mesh for the density of states, spin-polarised): 29 s on 16 vCPUs (AMD EPYC).", "Our DFT code, r²SCAN+SOC single point with density of states (32 atoms, 36 k-points, 288-point k-mesh for the density of states): 2.5 min on 16 vCPUs (AMD EPYC).", "Together these used 3.6 vCPU-hours."]}}